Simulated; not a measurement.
{"formula": "MgCdTeSe", "space_group": "R3m", "property": "phonon spectrum", "method": {"name": "harmonic phonons by finite displacements in r²SCAN+rVV10", "program": "The DFT code for the forces and phonopy 4.13 for the interpolation, with our own scripts for the force constants and sums", "known_error": "In our tests of r²SCAN on insulators without moments, the highest optical frequency at Γ, without any longitudinal shift, was typically 1.3% from the measured one (91 crystals) and the entropy at 298 K 1.2% (62), with nine in ten within about 6 and 4%, but one soft polar mode was 30% too low."}, "notes": ["The force constants are from frozen waves at 8 distinct wavevectors, on a superlattice that is at least 17 Å across.", "The LO–TO splitting is from Born charges and ε∞ found by perturbation theory with r²SCAN.", "The optical frequencies at Γ are without the shift of the longitudinal modes.", "The sums over the modes are given whether or not the crystal survives to each temperature, and leave out anharmonicity and thermal expansion.", "An instability between the calculated wavevectors could be missed, as could a weak one to a uniform strain.", "The Debye temperature is that of a Debye spectrum with the same mean frequency, and can lie far from the usual one, which rests on the sound waves.", "The dispersion's lines are in the reciprocal axes of the conventional cell, and run from Γ up to the wave that doubles the primitive cell. A point with * is interpolated, which is least sure for the lowest branches, and can make a real mode imaginary. At ζ = 0 the longitudinal modes have their shift for that direction.", "Wavevectors q are in the reciprocal axes of the conventional cell.", "The values leave out spin–orbit coupling.", "The remaining notes are on the crystal's structure and ground state.", "The gap in r²SCAN+rVV10 is typically 20 to 30% too narrow, by our tests.", "With spin–orbit coupling a gap in r²SCAN+rVV10 is usually too narrow, so it needn't be nearer the real one than the gap without."], "values": {"has_imaginary_modes": false, "highest_frequency_cm-1": 280, "optical_frequencies_at_gamma_cm-1": [39, 39, 131, 151, 151, 173, 244, 248, 248], "highest_longitudinal_frequency_at_gamma_cm-1": 279, "frequencies_at_zone_boundary_cm-1": {"q = (0, 0, 3/2)": [24, 24, 39, 39, 72, 105, 151, 151, 191, 247, 247, 278], "q = (0, 1/2, 1)": [27, 35, 49, 70, 138, 152, 158, 158, 173, 235, 237, 275], "q = (1/2, 0, 1/2)": [31, 54, 68, 74, 127, 144, 157, 158, 180, 231, 236, 268]}, "dispersion_cm-1": {"(ζ, 0, 0)": {"ζ = 0": [0, 0, 0, 39, 40, 131, 151, 162, 173, 244, 248, 278], "ζ = 3/8*": [30, 45, 64, 69, 123, 142, 155, 157, 178, 233, 238, 273], "ζ = 3/4": [32, 40, 61, 62, 102, 118, 154, 160, 179, 238, 241, 280], "ζ = 9/8*": [20, 36, 47, 51, 70, 113, 152, 156, 184, 245, 251, 274], "ζ = 3/2": [27, 35, 49, 70, 138, 152, 158, 158, 173, 235, 237, 275]}, "(ζ, ζ, 0)": {"ζ = 0": [0, 0, 0, 39, 40, 131, 151, 162, 173, 244, 248, 278], "ζ = 1/6*": [29, 43, 59, 73, 103, 132, 155, 158, 176, 234, 243, 274], "ζ = 1/4": [39, 49, 64, 96, 125, 141, 150, 162, 178, 233, 239, 261], "ζ = 1/3*": [43, 48, 59, 107, 136, 138, 151, 165, 176, 233, 237, 257], "ζ = 1/2": [27, 35, 49, 70, 138, 152, 158, 158, 173, 235, 237, 275]}, "(0, 0, ζ)": {"ζ = 0": [0, 0, 0, 39, 39, 132, 151, 151, 185, 248, 248, 279], "ζ = 3/8*": [7, 7, 24, 40, 40, 129, 151, 151, 186, 248, 248, 279], "ζ = 3/4*": [14, 14, 41, 41, 46, 120, 151, 151, 188, 247, 247, 279], "ζ = 9/8*": [21, 21, 40, 40, 64, 110, 151, 151, 190, 247, 247, 278], "ζ = 3/2": [24, 24, 39, 39, 72, 105, 151, 151, 191, 247, 247, 278]}}, "density_of_states": {"bin_width_cm-1": 20, "percent_of_modes": [1, 9, 14, 7, 3, 4, 9, 15, 12, 1, 0, 11, 6, 8, 0]}, "mean_frequency_cm-1": 141, "mean_frequency_by_element_cm-1": {"Mg": 222, "Cd": 102, "Te": 110, "Se": 130}, "debye_temperature_of_the_mean_frequency_K": 271, "widest_gap_cm-1": 40, "branch_groups": [{"branches": 8, "range_cm-1": [0, 166], "kinetic_energy_percent": {"Te": 35, "Cd": 33, "Se": 27}}, {"branches": 1, "range_cm-1": [173, 191], "kinetic_energy_percent": {"Se": 50, "Cd": 36, "Te": 13}}, {"branches": 3, "range_cm-1": [231, 280], "kinetic_energy_percent": {"Mg": 84, "Se": 13}}], "zero_point_energy_meV_per_atom": 26.2, "vibrational_free_energy_meV_per_atom": {"50 K": 25, "100 K": 18, "200 K": -7, "298 K": -44, "600 K": -199, "1000 K": -465}, "vibrational_entropy_J_per_K_mol_atoms": {"50 K": 7.4, "100 K": 16.9, "200 K": 31.0, "298 K": 40.3, "600 K": 57.3, "1000 K": 69.9}, "isochoric_heat_capacity_J_per_K_mol_atoms": {"50 K": 10.0, "100 K": 17.5, "200 K": 22.5, "298 K": 23.8, "600 K": 24.6, "1000 K": 24.8}, "isochoric_specific_heat_at_298_K_J_per_g_K": 0.277, "mean_on_site_force_constant_N_per_m": {"Mg": 77, "Cd": 92, "Te": 116, "Se": 97}, "rms_displacement_along_one_axis_at_298_K_Å": {"Mg": 0.135, "Cd": 0.153, "Te": 0.135, "Se": 0.125}, "rms_displacement_along_one_axis_at_0_K_Å": {"Mg": 0.063, "Cd": 0.048, "Te": 0.043, "Se": 0.047}, "rms_displacement_by_axis_at_298_K_Å": {"Mg": {"c": 0.137, "perpendicular to c": 0.134}, "Cd": {"c": 0.147, "perpendicular to c": 0.156}, "Te": {"c": 0.126, "perpendicular to c": 0.139}, "Se": {"c": 0.129, "perpendicular to c": 0.122}}}, "structure": {"cell": {"a": 4.409, "c": 21.656}, "sites": [["Mg", "3a", 0, 0, 0], ["Cd", "3a", 0, 0, 0.4864], ["Te", "3a", 0, 0, 0.8709], ["Se", "3a", 0, 0, 0.364]], "relaxed_in": "r²SCAN+rVV10", "starting_structure": "a calculated one from the Alexandria database"}, "ground_state": {"method": "r²SCAN+rVV10", "program": "dft", "energy_above_hull_meV_per_atom": 72, "magnetic_order": "none"}, "notes_on_the_results": {"notes": ["The zone's boundary is listed only where a wave doubles the cell. The softest mode there has 50% of its kinetic energy on Cd and 49% on Te, and moves the atoms mostly perpendicular to c."]}, "run_times": {"this_property": ["r²SCAN+rVV10 single point, 9 runs (4 atoms, 256 k-points): 15 to 25 s each on 4 vCPUs (AMD EPYC), summing to 3.1 min.", "r²SCAN+rVV10 single point, 49 runs: from 10 s (8 atoms, 128 k-points) to 30 s (16 atoms, 64 k-points) on 16 vCPUs (AMD EPYC), summing to 16 min.", "r²SCAN DFPT permittivity and Born charges with their ground state (4 atoms, 196 k-points, further k-points of its own for the field's response): 46 s on 4 vCPUs (AMD EPYC).", "phonopy, phonon spectrum and thermal properties from given force constants (4 atoms): 1 s on 4 vCPUs (Intel Xeon).", "phonopy, phonon density of states from given force constants (4 atoms): 2 s on 4 vCPUs (Intel Xeon).", "phonopy, phonon dispersion from given force constants (4 atoms): 1 s on 4 vCPUs (Intel Xeon).", "Together these used 4.5 vCPU-hours."]}}